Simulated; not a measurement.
{"formula": "MgCN2", "space_group": "Pnma", "property": "electric field gradients and quadrupole couplings", "method": {"name": "r²SCAN", "program": "dft", "known_error": "In our tests on 74 crystals, 83 quadrupole couplings of various elements lay typically 10% from the measured ones, and within 25% four times in five, though small ones can be far off."}, "notes": ["The gradients are for atoms at rest. Vzz is the tensor's principal value of largest size. A coupling is the size of eQVzz/h, for the isotope's tabulated quadrupole moment Q (Stone, IAEA, INDC(NDS)-0833, 2021). A site's number counts its element's sites in the structure's order.", "The remaining notes are on the crystal's structure and ground state.", "The gap in r²SCAN is typically 20 to 30% too narrow, by our tests."], "values": {"sites": {"Mg": {"Vzz_1e21_V_per_m2": -0.39, "asymmetry": 0.67, "isotope": "25Mg", "quadrupole_coupling_size_MHz": 1.9, "highest_NQR_line_MHz": 0.53}, "C": {"Vzz_1e21_V_per_m2": -4.51, "asymmetry": 0.02}, "N1": {"Vzz_1e21_V_per_m2": 1.58, "asymmetry": 0.42, "Vzz_axis": "towards a neighbouring C", "isotope": "14N", "quadrupole_coupling_size_MHz": 0.78, "highest_NQR_line_MHz": 0.667}, "N2": {"Vzz_1e21_V_per_m2": 1.74, "asymmetry": 0.04, "Vzz_axis": "towards a neighbouring C", "isotope": "14N", "quadrupole_coupling_size_MHz": 0.862, "highest_NQR_line_MHz": 0.655}}}, "structure": {"cell": {"a": 10.818, "b": 3.261, "c": 4.791}, "sites": [["Mg", "4c", 0.1282, 0.25, 0.0737], ["C", "4c", 0.3789, 0.25, 0.0761], ["N", "4c", 0.3166, 0.25, 0.8619], ["N", "4c", 0.4349, 0.25, 0.2973]], "relaxed_in": "r²SCAN", "starting_structure": "a guess, made by putting other elements into another crystal's structure, and relaxing or resizing it with learned potentials"}, "ground_state": {"method": "r²SCAN", "program": "dft", "energy_above_hull_meV_per_atom": 30, "magnetic_order": "none"}, "notes_on_the_results": {"notes": ["By Löwdin's projections, N1's p orbital along the axis of Vzz holds 1.39 electrons, and the two across it 1.49 each on average; N2's p orbital along the axis of Vzz holds 1.40 electrons, and the two across it 1.49 each on average. These counts move charge from anions to cations, so they compare only between sites with like neighbours, and to about 0.03 electron. In our tests an imbalance of under 0.2 electron followed the gradient poorly.", "The remaining notes are on the crystal's structure and ground state.", "The crystal lies 30 meV per atom above another structure of this formula, one from the Materials Project in space group R-3m."]}, "run_times": {"this_property": ["r²SCAN single point with electric field gradients (16 atoms, 240 k-points): 5 s on 4 vCPUs (AMD EPYC).", "r²SCAN single point (16 atoms, 240 k-points): 12 s on 4 vCPUs (AMD EPYC).", "Together these used 68 vCPU-seconds."]}}